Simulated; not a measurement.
{"formula": "Cu6SnGe", "space_group": "Pmm2", "property": "electric field gradients and quadrupole couplings", "method": {"name": "r²SCAN", "program": "dft", "known_error": "In our tests on 74 crystals, 83 quadrupole couplings of various elements lay typically 10% from the measured ones, and within 25% four times in five, though small ones can be far off."}, "notes": ["The gradients are for atoms at rest. Vzz is the tensor's principal value of largest size. A coupling is the size of eQVzz/h, for the isotope's tabulated quadrupole moment Q (Stone, IAEA, INDC(NDS)-0833, 2021). A site's number counts its element's sites in the structure's order.", "Spin–orbit coupling is left out, which can move the gradients at and beside Sn. In our tests it moved some heavy elements' by next to nothing, and Bi's in Bi₂Se₃ by over half.", "The remaining notes are on the crystal's structure and ground state.", "r²SCAN puts grey tin, the reference for Sn, about 0.1 eV per atom too far below white tin, the metal (against the real difference in Mehl et al., arXiv:2010.07168). So a metal's formation energy can be about 0.1 eV too high for each Sn atom, as our fit to measured intermetallics also finds, with a wide scatter. That changes its energy above the hull only where elemental Sn is a competing phase."], "caution": "Some of these results are doubtful; see the notes after them.", "structure": {"cell": {"a": 4.21, "b": 5.437, "c": 4.62}, "sites": [["Cu", "1a", 0, 0, 0], ["Cu", "1d", 0.5, 0.5, 0.3625], ["Cu", "2g", 0, 0.2362, 0.5], ["Cu", "2h", 0.5, 0.2351, 0.8228], ["Sn", "1b", 0, 0.5, 0.9927], ["Ge", "1c", 0.5, 0, 0.3304]], "relaxed_in": "r²SCAN", "starting_structure": "a calculated one from the Materials Project"}, "values": {"sites": {"Cu1": {"Vzz_1e21_V_per_m2": -1.01, "asymmetry": 0.44, "Vzz_axis": "along c", "isotope": "63Cu", "quadrupole_coupling_size_MHz": 5.37, "highest_NQR_line_MHz": 2.77}, "Cu2": {"Vzz_1e21_V_per_m2": -0.3, "asymmetry": 0.98, "isotope": "63Cu", "quadrupole_coupling_size_MHz": 1.59, "highest_NQR_line_MHz": 0.911}, "Cu3": {"Vzz_1e21_V_per_m2": 0.58, "asymmetry": 0.44, "Vzz_axis": "at 45° to its shortest bond (to Cu)", "isotope": "63Cu", "quadrupole_coupling_size_MHz": 3.1, "highest_NQR_line_MHz": 1.6}, "Cu4": {"Vzz_1e21_V_per_m2": 1.68, "asymmetry": 0.14, "Vzz_axis": "at 48° to its shortest bond (to Cu)", "isotope": "63Cu", "quadrupole_coupling_size_MHz": 8.91, "highest_NQR_line_MHz": 4.47}, "Sn": {"Vzz_1e21_V_per_m2": 2.53, "asymmetry": 0.24}, "Ge": {"Vzz_1e21_V_per_m2": -2.41, "asymmetry": 0.79, "isotope": "73Ge", "quadrupole_coupling_size_MHz": 11.4, "highest_NQR_line_MHz": 1.8}}}, "ground_state": {"method": "r²SCAN", "program": "dft", "energy_above_hull_meV_per_atom": 35, "magnetic_order": "none"}, "notes_on_the_results": {"notes": ["At Cu1, a coarser mesh of k-points changes the gradient by 9%.", "At Cu2, a coarser mesh of k-points changes the gradient by 19%.", "At Cu3, a coarser mesh of k-points changes the gradient by 12%.", "By Löwdin's projections, Cu1's d orbitals hold 9.77 electrons, and dxy + dx²−y² − (dxz + dyz)/2 − dz² is −0.02, with z along the axis of Vzz; Cu3's d orbitals hold 9.77 electrons, and dxy + dx²−y² − (dxz + dyz)/2 − dz² is +0.01, with z along the axis of Vzz; Cu4's d orbitals hold 9.77 electrons, and dxy + dx²−y² − (dxz + dyz)/2 − dz² is +0.01, with z along the axis of Vzz. These counts move charge from anions to cations, so they compare only between sites with like neighbours, and to about 0.03 electron. A positive imbalance makes Vzz more positive, but uneven p orbitals, which aren't counted, often outweigh it.", "At Sn and Ge, a coarser mesh of k-points may change the gradient by up to a quarter, or by 0.04 × 10²¹ V/m² where it is small.", "Where the asymmetry is near 1, Vzz's sign and axis say little."]}, "run_times": {"this_property": ["r²SCAN single point with electric field gradients, 2 runs (8 atoms): 26 s (1,760 k-points) and 50 s (3,640 k-points) on 16 vCPUs (AMD EPYC).", "r²SCAN single point (8 atoms, 864 k-points): 74 s on 4 vCPUs (AMD EPYC).", "Together these used 25 vCPU-minutes."]}}